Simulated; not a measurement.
{"formula": "Cs3AsO4", "space_group": "Pnma", "property": "orbital make-up of the electronic states", "method": {"name": "r²SCAN, with Löwdin's projections of the states", "program": "our DFT code", "known_error": "In our tests on 61 crystals, our DFT code and VASP agreed within 0.05 eV on a centre and 1 point on a share nine times in ten, but another choice of orbitals often changes a share by 10 to 60% of itself, and typically moves a centre by 0.1 eV, or by 0.3 for an early metal's d and 0.7 for a metal's p."}, "notes": ["Our DFT code projects the states on free atoms' orbitals, made orthogonal by Löwdin's method, and our own script averages over energy, so counts and shares are approximate.", "A shell's centre is the mean energy of the middle 80% of its filled states, over all its element's atoms, and its marks are the means around their 10% and 90% points. Its count includes its share of the bonds, so a formally empty shell has one too.", "What a shell has below the lowest energy that is counted, as in the 2s bands of N, O and F, is left out, so its count can be short.", "Energies are from the valence-band top, and states are counted down to −12 eV, or −17 for Cs 5p and As 4s. A shell may have gaps between its marks, so its centre is a mean and needn't be a level. Weight in a distant band can pull a mark far out, and the centre too.", "The shares of the highest filled and the lowest empty state are means over any states that are degenerate with them. Those within 0.3 eV can differ, since a flatter band nearby can outweigh that state.", "The empty d shell of Cs isn't projected on, so the other atoms' shares take in part of that weight.", "These states are calculated without spin–orbit coupling, which would split Cs 5p.", "The remaining notes are on the crystal's structure and ground state.", "The gap in r²SCAN is typically 20 to 30% too narrow, by our tests."], "caution": "Some of these results are doubtful; see the notes after them.", "values": {"filled_shells": {"Cs 5p": {"electrons_per_atom": 5.9, "centre_eV": -6.94, "lower_mark_eV": -7.6, "upper_mark_eV": -6.2}, "As 4s": {"electrons_per_atom": 0.5, "centre_eV": -7.24, "lower_mark_eV": -8.0, "upper_mark_eV": -6.3}, "As 4p": {"electrons_per_atom": 1.2, "centre_eV": -3.55, "lower_mark_eV": -4.6, "upper_mark_eV": -3.0}, "O 2p": {"electrons_per_atom": 5.1, "centre_eV": -1.38, "lower_mark_eV": -4.6, "upper_mark_eV": -0.2}}, "shares_within_0.3_eV_of_the_valence_band_top_percent": {"O 2p": 97, "the rest": 3}, "shares_within_0.3_eV_of_the_conduction_band_bottom_percent": {"O 2p": 5, "As 4s": 1, "the rest": 93}, "shares_of_the_highest_filled_state_percent": {"O 2p": 97, "the rest": 3}, "shares_of_the_lowest_empty_state_percent": {"O 2p": 4, "As 4s": 1, "the rest": 95}}, "structure": {"cell": {"a": 12.536, "b": 9.062, "c": 6.63}, "sites": [["Cs", "4c", 0.0755, 0.25, 0.1423], ["Cs", "8d", 0.1451, 0.0071, 0.6882], ["As", "4c", 0.3871, 0.25, 0.7738], ["O", "4c", 0.2713, 0.25, 0.909], ["O", "4c", 0.4909, 0.25, 0.9404], ["O", "8d", 0.1069, 0.5953, 0.1291]], "relaxed_in": "r²SCAN", "starting_structure": "a measured one from the Crystallography Open Database"}, "ground_state": {"method": "r²SCAN", "program": "our DFT code", "energy_above_hull_meV_per_atom": 0, "magnetic_order": "none"}, "notes_on_the_results": {"notes": ["The highest energy at which Cs 5p holds most of the states is −6.18 eV, and the next band begins 2.40 eV above that.", "The rest of the states lies in shells that aren't named, such as most elements' outer s, or in no orbital, as between the atoms. At the conduction-band bottom it is so large that the named shells are a poor description. Most metals' empty p shells aren't projected on, so their neighbours' counts and shares take in part of that weight."]}, "run_times": {"this_property": ["Our DFT code, r²SCAN single point with density of states (32 atoms, 36 k-points, 270-point k-mesh for the density of states): 82 s on 16 vCPUs (AMD EPYC)."]}}